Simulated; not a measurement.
{"formula": "LaRh3Sb2", "space_group": "C2/m", "property": "Mössbauer parameters", "of": {"nucleus": "121Sb"}, "method": {"name": "r²SCAN", "program": "dft", "known_error": "In our tests its isomer shifts missed 16 measured ones by 0.5 mm/s on average, and its quadrupole couplings missed 83 measured ones of various elements, three of them Sb's, by 10% in the median."}, "notes": ["The parameters are for atoms at rest. Velocities are for the γ ray of 37.13 keV. The coupling is eQVzz, for the ground level's tabulated quadrupole moment Q of −543 mb (Stone, IAEA, INDC(NDS)-0833, 2021). A site's number counts its element's sites in the structure's order.", "The isomer shift is against InSb, from the density at the nucleus by a straight line that is fitted to the measured shifts of 16 sites. In our tests that line put InSb itself at +0.47 mm/s, and not at zero. How well it ranks similar crystals hasn't been tested.", "Spin–orbit coupling is left out, which can move the gradients at and beside Sb. In our tests it moved some heavy elements' by next to nothing, and Bi's in Bi₂Se₃ by over half.", "Where the asymmetry is near 1, the signs and Vzz's axis say little."], "values": {"sites": {"Sb1": {"isomer_shift_mm_per_s": 2.2, "quadrupole_coupling_mm_per_s": 2.02, "Vzz_1e21_V_per_m2": -4.62, "asymmetry": 0.86, "Vzz_axis": "towards a neighbouring Rh"}, "Sb2": {"isomer_shift_mm_per_s": 2.36, "quadrupole_coupling_mm_per_s": -1.91, "Vzz_1e21_V_per_m2": 4.35, "asymmetry": 0.65, "Vzz_axis": "along b"}, "Sb3": {"isomer_shift_mm_per_s": 1.76, "quadrupole_coupling_mm_per_s": 1.48, "Vzz_1e21_V_per_m2": -3.38, "asymmetry": 0.55, "Vzz_axis": "along b"}}, "mean_isomer_shift_mm_per_s": 2.11}, "structure": {"cell": {"a": 17.272, "b": 4.227, "c": 10.328, "beta": 106.42}, "sites": [["La", "2a", 0, 0, 0], ["La", "4i", 0.1621, 0, 0.7058], ["Rh", "2d", 0, 0.5, 0.5], ["Rh", "4i", 0.0467, 0, 0.334], ["Rh", "4i", 0.2164, 0, 0.3905], ["Rh", "4i", 0.3228, 0, 0.0422], ["Rh", "4i", 0.3792, 0, 0.7996], ["Sb", "4i", 0.1935, 0, 0.1245], ["Sb", "4i", 0.3597, 0, 0.5455], ["Sb", "4i", 0.4643, 0, 0.2256]], "relaxed_in": "r²SCAN", "starting_structure": "a calculated one from the Alexandria database"}, "ground_state": {"method": "r²SCAN", "program": "dft", "energy_above_hull_meV_per_atom": 0, "magnetic_order": "none"}, "notes_on_the_results": {"notes": ["By Löwdin's projections, Sb1's valence shell holds 1.48 s and 3.41 p electrons, of which the p orbital along the axis of Vzz holds 1.15 electrons, and the two across it 1.13 each on average; Sb2's valence shell holds 1.47 s and 3.34 p electrons, of which the p orbital along the axis of Vzz holds 1.13 electrons, and the two across it 1.11 each on average; Sb3's valence shell holds 1.48 s and 3.43 p electrons, of which the p orbital along the axis of Vzz holds 1.15 electrons, and the two across it 1.14 each on average. These counts move charge from anions to cations, so they compare only between sites with like neighbours, and to about 0.03 electron. In our tests an imbalance of under 0.2 electron followed the gradient poorly. In a few test crystals an s electron was worth about −19 mm/s of shift, and a p electron +1."]}, "run_times": {"this_property": ["r²SCAN single point with electric field gradients, 2 runs (18 atoms): 35 s (288 k-points) and 52 s (540 k-points) on 16 vCPUs (AMD EPYC).", "r²SCAN single point (18 atoms, 288 k-points): 53 s on 16 vCPUs (Intel Xeon).", "Together these used 37 vCPU-minutes."]}}